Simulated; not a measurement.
{"title": "The residual resistivity of RhAl (CsCl type) with C between the sites, 11.8 for each 100 of all its sites", "composition, at.%": {"Rh": 44.7, "Al": 44.7, "C": 10.5}, "the perfect crystal": "RhAl (CsCl type), Pm-3m (221)", "series": ["The residual resistivity of RhAl (CsCl type) with C between the sites", "The residual resistivity of RhAl (CsCl type) with defects, about 12 for each 100 of all the crystal's sites", "The residual resistivity of conductors with C between the sites, about 12 for each 100 of all the crystal's sites"], "method": "The Kubo–Greenwood formula, summed by our own script on the levels and velocities of plane-wave PAW DFT in VASP 6.6.1, in r²SCAN, PBEsol and LDA, all on structures that PBEsol relaxed at 520 eV on 2×2×2 k-points. Each method has one self-consistent run on each cell, on 8 other inequivalent k-points, at 400 eV, with a Gaussian smearing of 0.1 eV and the PBE PAW datasets C, Al and Rh. The runs have no spin, and no moments were tried. A periodic cell conducts perfectly by itself, so each one's conductivity, as a mean over directions, was summed with an added scattering rate η of 0.1 to 0.5 eV (a Lorentzian's half width), and fitted to 1/(ρ + aη) + cη. The result is the cells' mean ρ, and the extrapolation is our own. The atoms are at rest, so it leaves out phonons, as well as grain boundaries, surfaces, spin–orbit coupling and localisation beyond the cell.", "structures found by": "Three supercells of different shapes each had 106 Rh and 106 Al sites. In each, 25 C atoms were put at random, but at least 2.45 Å apart, on images of one place. That place is the lowest that the learned potential PET-MAD found for a lone one, by relaxing it from 4 holes and points between neighbours. Each cell was shaken and relaxed on PET-MAD, and PBEsol then relaxed its atoms and its cell. The disorder is frozen in, and wasn't annealed. We didn't calculate whether the crystal would hold so much, or would hold it in this form, so a real film may instead have other defects, clusters or a second phase.", "our tests": "We compared about 680 of our results with about 3 defects for each 100 sites, in PBEsol, with the dilute limit by another method and program, which they needn't match exactly. In hosts with ample carriers, about 530 defects with no spin gave a median of 0.99 times that limit, with four fifths between 0.78 and 1.22 times, and all between 0.3 and 2.5. Another 70 weak scatterers, whose limit is under 5 µΩ·cm, gave 0.8 to 2.3 times, and 34 that were run with spin 0.2 to 1.9. In semimetals and other hosts with few carriers, 46 gave 0.1 to 3.3 times. That leaves out the cases that we call unresolved and ten whose guests lay in another place, and no larger amount was compared. The functionals share these errors, so their spread is no bound on them.", "lab check": "This method narrowly passed its lab check on crystals. r²SCAN (or PBEsol, for three with moments) was off by a factor of 1.32 on average, where our limit for passing is 1.35, against the measured residual resistivities of 21 crystals with 2 to 26% of vacancies or solutes. It gave 0.6 to 1.3 times the measured value, but 3.5 times for one nitride whose perfect crystal is unstable. It put in the right order all ten pairs that differ only in amount, and whose measured values differ by over 20%. None had interstitials or exchanged atoms, and none was of NiAl, TiN, Ru, Mo, Rh or Ir.", "doubts": ["Some of these results are doubtful; see the notes after them."], "results": {"r²SCAN": {"the residual resistivity, in µΩ·cm": 140, "the same from each cell alone, µΩ·cm": [133, 141, 147], "the same from η of 0.2 to 0.6 eV, µΩ·cm": 143, "the same for the perfect crystal, which should give zero, µΩ·cm": 0.7, "states at the Fermi level, per eV and atom": 0.32, "the perfect crystal's states there": 0.23}, "PBEsol": {"the residual resistivity, in µΩ·cm": 137, "the same from each cell alone, µΩ·cm": [130, 136, 145], "the same from η of 0.2 to 0.6 eV, µΩ·cm": 140, "the same for the perfect crystal, which should give zero, µΩ·cm": 0.7, "states at the Fermi level, per eV and atom": 0.35, "the perfect crystal's states there": 0.25}, "LDA": {"the residual resistivity, in µΩ·cm": 136, "the same from each cell alone, µΩ·cm": [130, 135, 145], "the same from η of 0.2 to 0.6 eV, µΩ·cm": 139, "the same for the perfect crystal, which should give zero, µΩ·cm": 0.7, "states at the Fermi level, per eV and atom": 0.35, "the perfect crystal's states there": 0.25}}, "the methods' range, as % of their mean": 3, "the resistivity over the number of defects for each 100 of all the sites, µΩ·cm": {"r²SCAN": 12, "PBEsol": 12, "LDA": 12}, "the relaxed cells, in PBEsol": {"density, g/cm³": 7.7, "the perfect crystal's density, g/cm³": 8.22, "swelling over the perfect crystal with as many sites, % by volume (unsure by 0.5 points or more)": 9.1, "a guest's mean number of host atoms within 1.25 times its distance from the second nearest": {"Al": 2.6, "Rh": 3.4}, "the largest principal strain of any cell against the perfect crystal, at equal volumes, % (unsure by up to 2 points)": 8.6, "rms move of the atoms from their sites, Å": 0.26, "shortest and typical distance from an atom of the first element to the nearest of the second, Å": {"C–C": [2.54, 3.02], "C–Al": [1.85, 1.95], "C–Rh": [1.88, 2.05], "Al–Al": [2.53, 2.84], "Al–Rh": [2.39, 2.51], "Rh–Rh": [2.67, 2.86]}}, "the first cell": {"vectors, Å": [[-0.003, -13.274, 5.858], [2.959, -6.672, -11.786], [14.658, 3.317, 2.92]], "atoms, Å": [["C", 9.56, -4.89, -5.99], ["C", 1.61, -11.54, 2.96], ["C", 10.18, -9.97, -1.58], ["C", 10.18, -9.96, 1.52], ["C", 14.61, -4.97, 2.87], ["C", 5.86, -1.67, -0.04], ["C", 5.87, -8.41, 2.89], ["C", 5.79, -14.87, -3.2], ["C", 11.8, -15.13, -0.83], ["C", 13.18, -3.16, -4.91], ["C", 13.25, -6.97, -4.56], ["C", 8.93, -8.34, -9.0], ["C", 1.43, -6.38, -1.66], ["C", 7.35, -16.47, -1.43], ["C", 10.37, -0.32, 1.44], ["C", 1.49, -10.21, -1.56], ["C", 13.21, -3.58, -1.66], ["C", 5.88, -11.51, -4.52], ["C", 8.79, -1.72, -0.25], ["C", 13.12, -16.38, -4.33], ["C", 7.17, -6.91, -6.72], ["C", 4.14, -11.67, 2.89], ["C", 4.56, -6.74, -10.13], ["C", 13.13, 0.25, -1.48], ["C", 7.25, -8.37, -3.18], ["Al", 4.35, -11.73, -7.46], ["Al", 4.38, -18.03, -4.33], ["Al", 4.32, -14.88, -4.53], ["Al", 4.41, -14.93, -1.55], ["Al", 4.0, -11.66, -4.53], ["Al", 4.32, -11.58, -1.6], ["Al", 4.36, -11.63, 1.02], ["Al", 4.25, -11.47, 4.77], ["Al", 4.4, -8.47, -7.37], ["Al", 4.26, -8.36, -4.54], ["Al", 4.39, -8.3, -1.57], ["Al", 4.32, -8.26, 1.31], ["Al", 4.32, -8.23, 4.4], ["Al", 4.27, -4.9, -7.26], ["Al", 4.3, -4.84, -4.4], ["Al", 4.36, -5.01, -1.63], ["Al", 4.31, -5.07, 1.38], ["Al", 7.35, -11.72, -7.39], ["Al", 4.42, -14.89, 1.45], ["Al", 4.38, -1.66, -1.45], ["Al", 4.44, -1.76, 1.42], ["Al", 7.34, -18.19, -4.38], ["Al", 7.41, -14.9, -4.5], ["Al", 7.22, -14.56, -1.61], ["Al", 7.76, -11.61, -4.48], ["Al", 7.33, -11.58, -1.46], ["Al", 7.29, -11.71, 1.4], ["Al", 7.33, -11.54, 4.39], ["Al", 7.42, -8.68, -7.64], ["Al", 7.26, -8.24, -5.09], ["Al", 7.3, -8.26, -1.25], ["Al", 7.34, -8.24, 1.42], ["Al", 7.38, -8.25, 4.39], ["Al", 10.34, -14.91, -4.45], ["Al", 7.72, -5.09, -7.32], ["Al", 7.17, -4.95, -4.35], ["Al", 7.26, -5.12, -1.59], ["Al", 7.32, -5.12, 1.38], ["Al", 7.34, -5.06, 4.4], ["Al", 7.22, -14.81, 1.55], ["Al", 7.24, -1.65, -1.52], ["Al", 7.39, -1.79, 1.3], ["Al", 10.42, -8.53, -7.54], ["Al", 10.33, -18.05, -4.54], ["Al", 10.0, -14.89, -1.51], ["Al", 10.37, -11.73, -4.5], ["Al", 10.16, -11.92, -1.55], ["Al", 10.2, -11.92, 1.47], ["Al", 10.24, -11.5, 4.37], ["Al", 10.33, -8.47, -4.58], ["Al", 10.24, -8.03, -1.5], ["Al", 10.22, -8.02, 1.46], ["Al", 10.27, -8.17, 4.38], ["Al", 13.31, -14.5, -4.42], ["Al", 10.6, -5.01, -7.7], ["Al", 10.17, -5.17, -4.15], ["Al", 10.28, -5.11, -1.51], ["Al", 10.36, -5.1, 1.45], ["Al", 10.33, -5.06, 4.33], ["Al", 10.17, -1.62, -4.34], ["Al", 10.25, -1.74, -1.56], ["Al", 10.22, -2.23, 1.32], ["Al", 13.25, -8.54, -7.49], ["Al", 10.27, 1.68, 1.63], ["Al", 13.59, -14.78, -1.46], ["Al", 13.24, -11.71, -4.49], ["Al", 13.19, -11.68, -1.54], ["Al", 13.13, -11.58, 1.44], ["Al", 13.17, -11.12, 4.49], ["Al", 13.23, -8.86, -4.55], ["Al", 13.17, -8.47, -1.55], ["Al", 13.14, -8.41, 1.36], ["Al", 13.19, -8.3, 4.44], ["Al", 13.26, -8.19, 7.42], ["Al", 13.33, -4.93, -7.3], ["Al", 13.18, -5.04, -4.43], ["Al", 13.26, -5.48, -1.52], ["Al", 13.21, -5.1, 1.41], ["Al", 13.26, -5.05, 4.35], ["Al", 16.22, -11.67, -4.54], ["Al", 13.22, -1.28, -4.47], ["Al", 13.2, -1.66, -1.36], ["Al", 13.09, -1.61, 1.46], ["Al", 13.12, -1.65, 4.4], ["Al", 13.26, 1.83, 1.57], ["Al", 16.18, -5.01, -7.33], ["Al", 16.26, -14.85, -1.47], ["Al", 16.16, -11.6, -1.51], ["Al", 16.11, -11.62, 1.42], ["Al", 1.46, -14.84, 1.46], ["Al", 16.13, -8.48, -4.53], ["Al", 16.02, -8.49, -1.62], ["Al", 1.44, -12.11, -1.63], ["Al", 1.56, -11.77, 1.09], ["Al", 1.45, -11.53, 4.84], ["Al", 16.2, -5.02, -4.49], ["Al", 16.11, -5.11, -1.69], ["Al", 1.34, -8.3, -1.52], ["Al", 1.44, -8.27, 1.38], ["Al", 4.43, -14.92, -7.43], ["Al", 16.13, -1.52, -4.42], ["Al", 1.48, -4.83, -4.46], ["Al", 1.42, -4.5, -1.52], ["Al", 1.45, -4.94, 1.44], ["Al", 1.47, -1.62, -1.39], ["Al", 4.44, -8.68, -10.26], ["Rh", 14.64, -3.32, 5.78], ["Rh", 3.0, -6.67, -11.63], ["Rh", 2.97, -16.48, -5.87], ["Rh", 2.94, -16.52, -2.93], ["Rh", 2.91, -13.36, -5.99], ["Rh", 2.93, -13.36, -3.05], ["Rh", 2.95, -13.43, -0.11], ["Rh", 2.9, -13.36, 2.97], ["Rh", 2.91, -10.09, -8.85], ["Rh", 2.85, -10.08, -5.99], ["Rh", 2.89, -10.0, -3.08], ["Rh", 2.98, -9.91, -0.17], ["Rh", 2.9, -9.82, 2.85], ["Rh", 3.08, -6.65, -8.73], ["Rh", 2.72, -6.55, -5.9], ["Rh", 2.96, -6.59, -3.06], ["Rh", 2.89, -6.6, -0.16], ["Rh", 2.9, -6.67, 2.83], ["Rh", 2.9, -3.2, -5.88], ["Rh", 2.92, -3.15, -2.96], ["Rh", 2.96, -3.35, -0.01], ["Rh", 2.95, -0.03, 0.12], ["Rh", 5.88, -16.46, -5.82], ["Rh", 5.88, -16.84, -2.83], ["Rh", 5.86, -13.23, -5.95], ["Rh", 5.86, -12.89, -3.01], ["Rh", 5.8, -13.25, -0.1], ["Rh", 5.8, -13.17, 2.94], ["Rh", 5.89, -10.18, -8.89], ["Rh", 5.84, -10.14, -6.05], ["Rh", 5.86, -9.96, -3.09], ["Rh", 5.87, -9.92, -0.06], ["Rh", 5.74, -10.29, 2.87], ["Rh", 5.88, -9.84, 5.82], ["Rh", 5.98, -6.57, -8.57], ["Rh", 5.45, -6.55, -5.81], ["Rh", 5.81, -6.75, -3.05], ["Rh", 5.8, -6.67, -0.05], ["Rh", 5.83, -6.49, 2.91], ["Rh", 5.82, -3.26, -5.84], ["Rh", 5.82, -3.26, -2.96], ["Rh", 5.8, -3.73, -0.12], ["Rh", 5.9, -3.71, 2.87], ["Rh", 5.84, 0.38, 0.0], ["Rh", 8.84, -16.53, -3.04], ["Rh", 8.85, -13.35, -5.96], ["Rh", 8.84, -13.35, -3.05], ["Rh", 8.71, -13.33, -0.01], ["Rh", 8.74, -13.21, 2.98], ["Rh", 8.9, -10.05, -6.0], ["Rh", 8.77, -9.82, -3.02], ["Rh", 8.75, -10.0, -0.02], ["Rh", 8.64, -9.95, 2.89], ["Rh", 8.84, -9.84, 5.8], ["Rh", 9.02, -6.34, -8.98], ["Rh", 9.17, -6.88, -6.11], ["Rh", 8.69, -6.75, -3.03], ["Rh", 8.79, -6.63, -0.03], ["Rh", 8.78, -6.6, 2.92], ["Rh", 8.63, -3.12, -5.73], ["Rh", 8.73, -3.44, -2.9], ["Rh", 8.82, -3.78, -0.04], ["Rh", 8.8, -3.56, 2.88], ["Rh", 8.86, 0.36, 0.04], ["Rh", 11.89, -16.28, -2.66], ["Rh", 11.78, -13.31, -5.96], ["Rh", 11.77, -13.24, -2.97], ["Rh", 11.71, -13.17, -0.06], ["Rh", 11.66, -13.31, 2.97], ["Rh", 11.78, -10.18, -5.99], ["Rh", 11.7, -10.11, -3.01], ["Rh", 11.64, -10.06, -0.05], ["Rh", 11.66, -9.85, 2.97], ["Rh", 11.72, -9.75, 5.95], ["Rh", 11.86, -6.79, -8.92], ["Rh", 11.9, -6.82, -6.07], ["Rh", 11.74, -6.82, -3.07], ["Rh", 11.76, -6.71, -0.04], ["Rh", 11.78, -6.72, 2.91], ["Rh", 11.81, -6.58, 5.83], ["Rh", 11.35, -3.63, -5.73], ["Rh", 11.63, -3.35, -2.98], ["Rh", 11.88, -3.51, -0.05], ["Rh", 11.8, -3.41, 2.88], ["Rh", 11.84, 0.29, 0.14], ["Rh", 11.74, 0.05, 2.99], ["Rh", 14.76, -16.52, -2.92], ["Rh", 14.78, -13.16, -2.97], ["Rh", 14.71, -13.11, -0.02], ["Rh", 14.62, -13.11, 2.91], ["Rh", 14.73, -10.17, -6.02], ["Rh", 14.67, -10.14, -3.03], ["Rh", 14.55, -10.08, -0.11], ["Rh", 14.61, -9.99, 2.86], ["Rh", 14.7, -9.84, 5.96], ["Rh", 14.74, -6.7, -5.95], ["Rh", 14.66, -6.83, -3.07], ["Rh", 14.71, -6.86, -0.14], ["Rh", 14.62, -7.03, 2.87], ["Rh", 14.71, -6.68, 5.84], ["Rh", 14.97, -3.29, -5.92], ["Rh", 14.56, -3.28, -3.19], ["Rh", 14.84, -3.43, -0.35], ["Rh", 14.63, -2.93, 2.9], ["Rh", 14.64, 0.18, -0.04], ["Rh", 14.59, 0.05, 2.93]]}, "notes_on_the_results": {"doubts": ["A cell changed its shape by 9%, which a film's surroundings might not allow. So it may no longer have the named structure.", "A relaxation stopped early, with forces of up to 0.11 eV/Å and pressures of up to 0.1 GPa."]}, "run_times": ["relaxations with the learned potential PET-MAD, and not DFT, 5 runs (55 to 237 atoms): 28 to 1,509 s each on 4 vCPUs (AMD EPYC, Intel Xeon).", "PBEsol relaxation, in VASP, 10 runs (212 to 237 atoms): 560 to 8,602 s each on 32 vCPUs (AMD EPYC, Intel Xeon).", "r²SCAN single point with optical matrix elements, in VASP, 6 runs (212 to 237 atoms): 1,160 to 4,197 s each on 32 vCPUs (AMD EPYC, Intel Xeon).", "PBEsol single point with optical matrix elements, in VASP, 6 runs (212 to 237 atoms): 842 to 3,321 s each on 32 vCPUs (AMD EPYC, Intel Xeon).", "LDA single point with optical matrix elements, in VASP, 6 runs (212 to 237 atoms): 1,152 to 2,376 s each on 32 vCPUs (AMD EPYC, Intel Xeon)."]}